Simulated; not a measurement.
{"formula": "Rb2FeCl4", "space_group": "I4/mmm", "property": "altermagnetism and spin splitting", "method": {"name": "r²SCAN+U+rVV10 (U = 2.5 eV on Fe)", "program": "dft", "known_error": "Its classing of a given order agreed with a second analysis for all 137 antiferromagnets in our tests, so it is as sure as the calculated order and structure."}, "notes": ["In the calculated order, spins are opposed in all of the Fe–Fe pairs at 4.99 Å and in none at 7.06 Å. The real crystal's pattern can be another.", "The remaining notes are on the crystal's structure and ground state.", "In our tests on five chlorides and bromides, the gap in r²SCAN with a U was up to 1.5 eV too narrow.", "r²SCAN+U+rVV10 can choose the wrong magnetic order, or give one to a crystal that really has none."], "caution": "The crystal's structure or ground state is in some doubt; see the notes after the results.", "structure": {"cell": {"a": 4.991, "c": 15.836}, "sites": [["Rb", "4e", 0, 0, 0.3602], ["Fe", "2a", 0, 0, 0], ["Cl", "4c", 0, 0.5, 0], ["Cl", "4e", 0, 0, 0.1553]], "relaxed_in": "r²SCAN+U+rVV10 (U = 2.5 eV on Fe)", "starting_structure": "a calculated one from the Alexandria database"}, "values": {"is_altermagnet": false, "largest_spin_moment_within_a_sphere_μB": 3.59}, "ground_state": {"method": "r²SCAN+U+rVV10", "program": "dft", "energy_above_hull_meV_per_atom": 0, "magnetic_order": "antiferromagnetic"}, "notes_on_the_results": {"notes": ["It isn't an altermagnet, since a translation takes one spin's atoms to the other's, which makes the two spins' bands the same at every k-point. None of the orders that were searched is one.", "The remaining notes are on the crystal's structure and ground state.", "Only estimates put some other structures of this formula higher, so one may still be lower. They rest on stored DFT results in the DFT code's r²SCAN+U, shifted by a fit to the scale of the DFT code's r²SCAN+U+rVV10. Only the shift depends on structures that a learned potential relaxed."]}}